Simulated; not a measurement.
{"formula": "Ac2MnSnS6", "space_group": "P2_1/c", "property": "Mössbauer parameters", "of": {"nucleus": "119Sn"}, "method": {"name": "r²SCAN", "program": "dft", "known_error": "In our tests its isomer shifts missed 27 measured ones by 0.12 mm/s on average, and its splittings were typically a quarter off, and too large for tin(II)."}, "notes": ["The parameters are for atoms at rest. Velocities are for the γ ray of 23.87 keV. The splitting has the sign of eQVzz, for the excited level's tabulated quadrupole moment Q of −132 mb (Stone, IAEA, INDC(NDS)-0833, 2021).", "The hyperfine field rests on the calculated magnetic order, leaves out its orbital and dipolar parts, and isn't given as a value. At Sb in Pd₂MnSb it was 15% too large (Phys. Rev. C 13, OSTI 7362589).", "The isomer shift is against CaSnO₃ or SnO₂, from the density at the nucleus by a straight line that is fitted to the measured shifts of 27 sites. How well it ranks similar crystals hasn't been tested.", "Spin–orbit coupling is left out, which can move the gradients at and beside Sn. In our tests it moved some heavy elements' by next to nothing, and Bi's in Bi₂Se₃ by over half.", "The gradients are those of the magnetic state, whose order, uneven filling of the orbitals or slight distortion can give a site a gradient or an asymmetry that the structure's symmetry forbids.", "The remaining notes are on the crystal's structure and ground state.", "r²SCAN can choose the wrong magnetic order, or give one to a crystal that really has none."], "caution": "The crystal's structure or ground state is in some doubt; see the notes after the results.", "structure": {"cell": {"a": 6.702, "b": 7.315, "c": 11.77, "beta": 124.5}, "sites": [["Mn", "2a", 0, 0, 0], ["Ac", "4e", 0.2195, 0.0929, 0.7506], ["Sn", "2d", 0.5, 0, 0.5], ["S", "4e", 0.1376, 0.1885, 0.451], ["S", "4e", 0.263, 0.6906, 0.4527], ["S", "4e", 0.3461, 0.0149, 0.2473]], "relaxed_in": "r²SCAN", "starting_structure": "a calculated one from the Alexandria database"}, "values": {"sites": {"Sn": {"isomer_shift_mm_per_s": 1.31, "quadrupole_splitting_mm_per_s": -0.55, "Vzz_1e21_V_per_m2": 6.58, "asymmetry": 0.24, "Vzz_axis": "towards a neighbouring S", "contact_hyperfine_field_T": null}}}, "ground_state": {"method": "r²SCAN", "program": "dft", "energy_above_hull_meV_per_atom": 2, "magnetic_order": "antiferromagnetic"}, "notes_on_the_results": {"notes": ["At Sn the calculation gives a contact hyperfine field of size 3.4 T.", "By Löwdin's projections, Sn's valence shell holds 1.16 s and 1.92 p electrons, of which the p orbital along the axis of Vzz holds 0.63 electrons, and the two across it 0.65 each on average. These counts move charge from anions to cations, so they compare only between sites with like neighbours, and to about 0.03 electron. In our tests an imbalance of under 0.2 electron followed the gradient poorly. In a few test crystals an s electron was worth about +3.6 mm/s of shift, and a p electron −0.4.", "The remaining notes are on the crystal's structure and ground state.", "Without a U, the gap in r²SCAN of a compound with moments on an open d shell can be several times too narrow."]}, "run_times": {"this_property": ["r²SCAN single point with electric field gradients (20 atoms, 90 k-points, spin-polarised): 79 s on 16 vCPUs (Intel Xeon).", "r²SCAN single point (20 atoms, 90 k-points, spin-polarised): 1.9 min on 16 vCPUs (Intel Xeon).", "Together these used 51 vCPU-minutes."]}}